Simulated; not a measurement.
{"formula": "TiNi3", "space_group": "P6_3/mmc", "property": "the elastic constants, and the bulk, shear and Young's moduli", "method": {"name": "small strains, starting from the crystal as relaxed in LAK", "program": "VASP 6.6.1", "run_in": "LAK", "as_run": ["VASP strained the relaxed crystal, in LAK."], "in_general": "The cell is strained slightly along each independent direction, its atoms are relaxed, and the elastic constants are read from the stresses, in the ground state's own method and magnetic order. The moduli are Hill's means for a dense polycrystal at 0 K. They say how a perfect crystal gives at first, and nothing of when it yields or breaks. Our DFT code, VASP or ABINIT gives the forces and stresses, and our own scripts fit the constants to them. Outside our DFT code they also relax the atoms, and they correct VASP's stress for its cutoff."}, "notes": ["VASP strained the relaxed crystal, in LAK."], "structure": {"cell": {"a": 5.138, "c": 8.355}, "sites": [["Ti", "2a", 0, 0, 0], ["Ti", "2c", "1/3", "2/3", 0.25], ["Ni", "6g", 0.5, 0, 0], ["Ni", "6h", 0.828, 0.656, 0.25]], "relaxed_in": "LAK", "starting_structure": "a measured one from the Crystallography Open Database"}, "values": {"bulk_modulus_in_GPa": 197, "shear_modulus_in_GPa": 98, "Young's_modulus_in_GPa": 253}, "notes_on_the_results": {"notes": ["Elastic constants in GPa (atoms relaxed under strains of about 2%, x along a and y in the plane of a and b): C₁₁ = 341, C₁₂ = 140, C₁₃ = 107, C₃₃ = 389, C₄₄ = 80.8.", "A polycrystal, by Hill's mean: bulk modulus 197 GPa, shear modulus 98.3 GPa, Young's modulus 253 GPa, Poisson's ratio 0.29."]}, "run_times": {"this_calculation": ["The learned potential PET-OMat, finite-difference Hessian to precondition DFT's relaxation, 4 runs (16 atoms): 11 to 13 s each on 4 vCPUs (Intel Xeon), summing to 48 s.", "VASP, LAK relaxation in a fixed cell for the elastic constants, 2 runs (16 atoms, 847 k-points): 41 min (2 steps) and 69 min (4 steps) on 16 vCPUs (AMD EPYC).", "VASP, LAK relaxation in a fixed cell for the elastic constants, 2 runs (16 atoms, 847 k-points): 2.7 h (6 steps) and 6.8 h (16 steps) on 32 vCPUs.", "Together these used 333 vCPU-hours."]}}